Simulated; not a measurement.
{"material": "amorphous SiO₂/largely crystalline HfO₂ with an oxide layer of 50% Ba and 50% Ta", "family": "dipole layers between amorphous silica and largely crystalline hafnia", "design": {"dopant": "Ta", "codopant": "Ba", "share": 50}, "added_cations_1e14_per_cm2": {"Ba": 3.63, "Ta": 3.63}, "method": "Learned potentials made this structure. NEP89 quenched the two films, and PET-MAD relaxed them, and then, with every mass set to 25 u, melted the middle of the stack at 5000 K, held it at 3200 K for 4.5 ps, cooled it to 1400 K in 9 ps and then to 100 K, and relaxed it. r²SCAN at 500 eV (PAW, Γ point, dipole correction) then relaxed it for up to 12 steps, towards 0.12 eV/Å. Atoms tagged 0 stayed where the potentials put them, and those tagged 2 moved as one body. The undoped stacks' and crystalline oxides' values were calculated beforehand in the DFT code, with the same PAW files. A threshold shift is the vacuum step of a blank, which is the same stack with a layer of HfO₂, less this stack's.", "check_against_measurements": "This method missed its check: for six elements, differences between mean shifts were 0.32 V off, where 0.25 was allowed and predicting no change gives 0.44. That supports a large change's direction, and not its size. The other quantities are unchecked. No measured shift was compared for Ba.", "limits": "There is no silicon channel, gate metal or fixed charge, and the layer was put at the interface by hand. The potentials have no explicit long-range electrostatics. PET-MAD's energies favour large dipoles more than r²SCAN's do, so it probably exaggerates differences between layers. The slab's free faces can set its gap. The melt's height is fixed by an assumed volume for each oxide, which the added thickness mostly repeats.", "note": "This is one small glass. Its step scatters from glass to glass by 0.6 to 1.2 V, depending on the layer, so only the mean of many is a prediction. A state's shares are as the DFT code divides it among the atoms, and another division would give other shares.", "zero_of_the_shifts": "The blank only adds HfO₂ to HfO₂, which should shift nothing, yet its vacuum step lies 0.26 ± 0.05 V from that of the stack with no layer, for an unknown cause. So the zero of these shifts is unsure by about that much, and those from the blank were mostly more negative than the measured ones.", "threshold_shift_of_all_cells_V": {"mean": -0.731, "standard_error": 0.082, "cells": 128, "mean_from_the_stack_with_no_layer": -0.466}, "r2SCAN": {"vacuum_step_hafnia_less_silica_eV": 0.298, "slab_gap_eV": 3.601, "highest_filled_state_shares": {"O": 0.95, "Si": 0.0, "Hf": 0.05, "Ta": 0.0, "Ba": 0.0}, "lowest_empty_state_shares": {"O": 0.69, "Si": 0.24, "Hf": 0.0, "Ta": 0.01, "Ba": 0.05}, "threshold_shift_V": -1.4, "largest_force_left_eV_per_angstrom": 0.107, "dopants": {"Ba": {"effective_coordination_number": 5.77, "oxygen_bond_angstrom": 2.721, "share_of_its_oxygens_on_Si": 0.42, "share_of_its_oxygens_on_Hf": 0.54}, "Ta": {"effective_coordination_number": 5.05, "oxygen_bond_angstrom": 1.955, "share_of_its_oxygens_on_Si": 0.32, "share_of_its_oxygens_on_Hf": 0.64}}, "Si_O_Si_bridges": 43, "oxygens_on_one_Si": 10, "O_O_bonds": 0}, "structure_from_the_learned_potentials": {"cell_angstrom": [10.5, 10.5, 29.0], "elements": "O Si O Si O O Si Si O Si O Si O O O O Si O O O O Si Si O O O Si O O O O O Si O O O O Si O O O O Si O O Si Si Si O O O Si O O Si O O O O O O Si Si O O O O O Si Si Si Si O O O O O Hf O Hf O Hf O O O O Hf O O O Hf O O O Hf Hf O O O O O Hf O O O Hf O O O O O Hf Hf Hf Hf Hf Hf O O Hf O O O O Hf Hf O Hf O O Hf O Hf O O O O Hf Hf Hf O O O O O O O Ta O O Ba O O Ba O Ba O Ba O O Ta O Ta Ta O O", "tags": "1100011110000011101010000110011010101000100101000000110010011111111111001212111211112212122112111112212212221221121221222122121222221111221212111111111111111111111111", "positions_angstrom": [[0.205, 7.493, 11.605], [7.083, 2.12, 11.012], [5.775, 4.204, 5.338], [0.482, 7.724, 5.981], [7.397, 4.171, 7.348], [2.51, 3.641, 9.792], [5.292, 0.104, 10.056], [0.247, 0.309, 15.463], [6.594, 5.766, 12.915], [7.151, 4.893, 5.901], [1.87, 5.605, 8.216], [2.647, 4.184, 8.227], [4.549, 8.046, 6.239], [10.038, 4.964, 7.212], [7.031, 2.567, 9.46], [7.11, 5.367, 10.231], [6.194, 6.598, 9.703], [0.224, 9.252, 5.437], [7.323, 7.834, 9.724], [6.677, 8.81, 7.352], [5.769, 1.121, 11.272], [1.114, 0.074, 5.889], [10.056, 5.0, 5.581], [2.691, 8.866, 8.142], [0.391, 0.531, 7.257], [0.534, 2.342, 11.37], [1.824, 3.426, 11.295], [0.072, 7.45, 7.556], [1.223, 1.496, 5.108], [10.123, 5.879, 9.682], [2.814, 2.96, 12.434], [8.544, 4.627, 5.077], [3.176, 9.557, 9.529], [0.797, 4.043, 5.101], [6.683, 0.888, 15.36], [3.434, 2.932, 5.392], [6.73, 10.347, 9.354], [5.918, 7.465, 6.87], [4.088, 4.281, 7.491], [10.306, 6.548, 5.099], [1.62, 8.983, 13.225], [8.363, 1.619, 7.442], [0.286, 5.98, 8.237], [10.299, 10.159, 11.724], [2.669, 10.062, 5.943], [7.467, 5.002, 11.774], [9.507, 0.617, 8.065], [7.537, 9.067, 8.697], [5.611, 6.534, 8.162], [2.092, 7.518, 5.929], [8.942, 9.605, 8.17], [4.738, 3.371, 6.295], [8.418, 1.327, 11.556], [9.932, 1.119, 9.505], [7.131, 2.637, 7.832], [1.788, 3.089, 7.354], [8.084, 7.162, 14.847], [5.706, 2.26, 7.065], [6.842, 6.506, 5.933], [2.781, 6.79, 12.877], [3.876, 0.572, 9.3], [9.993, 1.155, 11.093], [1.923, 7.563, 14.084], [4.582, 9.129, 10.331], [1.063, 4.872, 11.671], [1.963, 9.37, 10.587], [5.722, 7.112, 16.292], [1.59, 10.361, 16.267], [0.905, 8.956, 11.756], [10.391, 5.908, 11.27], [1.808, 2.898, 5.717], [3.081, 8.616, 6.577], [8.226, 8.332, 17.261], [2.107, 9.161, 23.919], [3.433, 7.973, 17.73], [5.607, 9.159, 23.915], [9.396, 5.679, 16.612], [0.395, 7.099, 19.806], [9.019, 8.13, 19.898], [3.858, 2.762, 23.481], [3.858, 3.151, 18.312], [3.88, 1.622, 19.734], [5.277, 8.408, 13.183], [7.727, 0.533, 17.997], [3.86, 4.231, 22.09], [7.359, 4.23, 22.099], [5.608, 4.307, 18.557], [2.116, 6.718, 23.864], [9.567, 1.399, 16.088], [0.356, 4.234, 22.103], [7.356, 2.757, 23.486], [7.328, 3.006, 17.924], [9.019, 0.325, 20.282], [9.106, 6.717, 23.871], [3.864, 7.142, 19.782], [0.38, 1.825, 19.781], [0.302, 0.341, 18.417], [2.106, 0.372, 20.203], [2.229, 5.671, 20.25], [2.11, 3.91, 23.911], [7.361, 1.505, 21.9], [9.192, 9.637, 18.554], [3.865, 6.76, 21.905], [0.349, 1.508, 21.905], [3.004, 7.751, 15.252], [5.61, 5.349, 22.387], [0.354, 9.48, 22.105], [7.36, 6.758, 21.908], [7.38, 5.532, 18.405], [3.856, 9.48, 22.099], [9.105, 3.909, 23.919], [9.242, 4.518, 18.564], [2.168, 4.354, 18.575], [3.858, 8.011, 23.492], [2.05, 9.684, 18.244], [0.357, 8.013, 23.499], [9.107, 5.35, 22.395], [2.074, 2.9, 20.03], [5.608, 1.466, 23.851], [7.357, 8.01, 23.495], [3.856, 1.505, 21.899], [4.0, 5.703, 18.368], [7.359, 9.477, 22.101], [5.608, 6.716, 23.865], [6.609, 5.569, 15.236], [0.355, 2.762, 23.489], [5.651, 0.4, 20.213], [5.608, 0.093, 22.382], [0.359, 6.76, 21.913], [9.105, 9.161, 23.923], [2.105, 0.097, 22.388], [5.604, 3.908, 23.912], [7.284, 6.916, 19.846], [5.716, 2.862, 19.963], [9.078, 2.895, 19.852], [9.145, 5.619, 20.277], [2.105, 1.47, 23.856], [9.105, 0.097, 22.389], [7.324, 1.628, 19.77], [2.11, 5.35, 22.389], [7.089, 3.431, 11.943], [9.103, 1.467, 23.862], [0.471, 5.64, 18.521], [5.606, 5.598, 20.292], [9.817, 9.449, 15.231], [0.747, 1.237, 14.238], [3.663, 0.349, 18.162], [4.701, 6.77, 12.76], [9.044, 5.374, 12.024], [5.686, 8.054, 19.529], [3.123, 0.865, 13.818], [0.558, 6.937, 14.692], [0.242, 8.284, 17.878], [7.712, 9.541, 13.629], [0.42, 3.228, 18.056], [0.506, 4.066, 15.072], [4.684, 5.792, 14.434], [5.665, 9.496, 17.301], [2.087, 8.246, 19.86], [7.763, 3.662, 15.321], [3.888, 6.428, 16.448], [2.47, 5.091, 16.471], [7.793, 2.023, 16.294], [9.483, 7.474, 16.077], [5.405, 4.647, 16.524], [5.017, 6.604, 10.83]]}, "structure_after_r2SCAN": {"cell_angstrom": [10.5, 10.5, 29.0], "elements": "O Si O Si O O Si Si O Si O Si O O O O Si O O O O Si Si O O O Si O O O O O Si O O O O Si O O O O Si O O Si Si Si O O O Si O O Si O O O O O O Si Si O O O O O Si Si Si Si O O O O O Hf O Hf O Hf O O O O Hf O O O Hf O O O Hf Hf O O O O O Hf O O O Hf O O O O O Hf Hf Hf Hf Hf Hf O O Hf O O O O Hf Hf O Hf O O Hf O Hf O O O O Hf Hf Hf O O O O O O O Ta O O Ba O O Ba O Ba O Ba O O Ta O Ta Ta O O", "tags": "1100011110000011101010000110011010101000100101000000110010011111111111001212111211112212122112111112212212221221121221222122121222221111221212111111111111111111111111", "positions_angstrom": [[0.238, 7.665, 11.532], [7.065, 2.255, 11.017], [5.775, 4.204, 5.338], [0.482, 7.724, 5.981], [7.397, 4.171, 7.348], [2.567, 3.679, 9.775], [5.295, 0.144, 10.083], [0.491, 0.728, 15.154], [6.808, 6.084, 12.739], [7.151, 4.893, 5.901], [1.87, 5.605, 8.216], [2.647, 4.184, 8.227], [4.549, 8.046, 6.239], [10.038, 4.964, 7.212], [7.004, 2.604, 9.444], [7.238, 5.361, 10.135], [6.285, 6.571, 9.652], [0.224, 9.252, 5.437], [7.395, 7.81, 9.678], [6.677, 8.81, 7.352], [5.779, 1.208, 11.259], [1.114, 0.074, 5.889], [10.056, 5.0, 5.581], [2.691, 8.866, 8.142], [0.391, 0.531, 7.257], [0.528, 2.564, 11.243], [1.86, 3.583, 11.275], [0.072, 7.45, 7.556], [1.223, 1.496, 5.108], [10.131, 5.946, 9.673], [2.848, 3.179, 12.423], [8.544, 4.627, 5.077], [3.158, 9.666, 9.48], [0.797, 4.043, 5.101], [7.037, 1.339, 15.06], [3.434, 2.932, 5.392], [6.729, 10.31, 9.412], [5.918, 7.465, 6.87], [4.088, 4.281, 7.491], [10.306, 6.548, 5.099], [1.753, 9.286, 13.02], [8.363, 1.619, 7.442], [0.286, 5.98, 8.237], [10.248, 10.312, 11.665], [2.669, 10.062, 5.943], [7.578, 5.111, 11.71], [9.507, 0.617, 8.065], [7.537, 9.067, 8.697], [5.611, 6.534, 8.162], [2.092, 7.518, 5.929], [8.942, 9.605, 8.17], [4.738, 3.371, 6.295], [8.447, 1.536, 11.526], [9.926, 1.198, 9.473], [7.131, 2.637, 7.832], [1.788, 3.089, 7.354], [8.455, 7.609, 14.618], [5.706, 2.26, 7.065], [6.842, 6.506, 5.933], [2.942, 7.103, 12.68], [3.959, 0.618, 9.192], [10.02, 1.334, 11.057], [2.183, 7.934, 13.898], [4.48, 9.226, 10.41], [1.192, 5.082, 11.615], [1.85, 9.608, 10.405], [6.087, 7.649, 15.924], [1.902, 10.857, 15.896], [0.905, 9.161, 11.649], [10.466, 6.06, 11.246], [1.808, 2.898, 5.717], [3.081, 8.616, 6.577], [8.545, 8.611, 17.211], [2.549, 9.746, 23.552], [3.846, 8.518, 17.4], [6.049, 9.744, 23.548], [9.711, 6.051, 16.311], [0.837, 7.628, 19.468], [9.504, 8.712, 19.661], [4.3, 3.346, 23.114], [4.29, 3.687, 17.982], [4.302, 2.172, 19.372], [5.561, 8.745, 12.912], [8.162, 1.021, 17.629], [4.302, 4.816, 21.723], [7.801, 4.815, 21.732], [6.028, 4.853, 18.287], [2.558, 7.303, 23.496], [9.944, 1.958, 15.747], [0.798, 4.819, 21.735], [7.798, 3.342, 23.118], [7.659, 3.471, 17.586], [9.448, 0.891, 19.91], [9.548, 7.302, 23.503], [4.297, 7.712, 19.454], [0.804, 2.36, 19.412], [0.714, 0.839, 18.072], [2.544, 0.933, 19.822], [2.647, 6.251, 19.892], [2.552, 4.495, 23.544], [7.803, 2.09, 21.532], [9.6, 10.151, 18.253], [4.307, 7.344, 21.537], [0.791, 2.093, 21.537], [3.356, 8.24, 14.94], [6.052, 5.933, 22.02], [0.796, 10.064, 21.738], [7.802, 7.342, 21.541], [7.8, 6.012, 18.09], [4.298, 10.064, 21.731], [9.547, 4.493, 23.552], [9.67, 5.043, 18.24], [2.59, 4.896, 18.244], [4.3, 8.595, 23.124], [2.469, 10.225, 17.915], [0.799, 8.598, 23.131], [9.549, 5.934, 22.027], [2.487, 3.454, 19.686], [6.05, 2.05, 23.484], [7.799, 8.594, 23.128], [4.298, 2.089, 21.532], [4.405, 6.243, 18.065], [7.801, 10.062, 21.733], [6.05, 7.3, 23.497], [6.994, 6.039, 14.973], [0.797, 3.346, 23.122], [6.073, 0.947, 19.803], [6.05, 0.678, 22.014], [0.801, 7.345, 21.546], [9.547, 9.746, 23.556], [2.547, 0.682, 22.02], [6.046, 4.492, 23.544], [7.755, 7.497, 19.451], [6.139, 3.423, 19.68], [9.498, 3.429, 19.482], [9.584, 6.194, 19.906], [2.547, 2.054, 23.488], [9.547, 0.682, 22.021], [7.735, 2.17, 19.413], [2.552, 5.935, 22.022], [7.038, 3.582, 11.929], [9.545, 2.051, 23.495], [0.892, 6.165, 18.162], [6.045, 6.193, 19.935], [10.018, 9.887, 15.155], [0.914, 1.444, 13.787], [4.049, 0.906, 17.756], [4.869, 7.121, 12.599], [9.161, 5.42, 11.986], [6.118, 8.611, 19.193], [3.372, 1.096, 13.757], [0.858, 7.329, 14.574], [0.612, 8.762, 17.522], [7.92, 9.86, 13.462], [0.861, 3.737, 17.686], [0.898, 4.419, 14.865], [4.945, 6.183, 14.238], [6.073, 10.01, 17.036], [2.502, 8.818, 19.51], [8.07, 4.134, 14.989], [4.285, 6.926, 16.167], [2.876, 5.584, 16.161], [8.137, 2.496, 15.969], [9.823, 7.885, 15.924], [5.785, 5.185, 16.263], [5.101, 6.635, 10.729]]}, "run_times": ["melt and quench of 2 cells with the learned potential PET-MAD, 64 runs (166 atoms): 1,967 to 9,373 s each on 4 vCPUs (AMD EPYC, Intel Xeon).", "r²SCAN relaxation, 128 runs (166 atoms): 128 to 1,095 s each on 16 vCPUs (AMD EPYC, Intel Xeon).", "HSE06 single point, 4 runs (166 atoms): 546 to 1,048 s each on 16 vCPUs (AMD EPYC, Intel Xeon)."]}